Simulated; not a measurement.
{"material": "amorphous As₁₃Ge₁₁Sb₅Te₇₁", "family": "infrared chalcogenide glasses", "design": {"base": "Te", "second": "As", "second_percent": 13, "third": "Sb", "third_percent": 5, "fourth": "Ge", "fourth_percent": 11}, "nominal_atomic_percent": {"As": 13.0, "Ge": 11.0, "Sb": 5.0, "Te": 71.0}, "method": "One cell of this glass, which learned potentials quenched from the melt and DFT then relaxed. One cell's values scatter about the glass's. The melts were cooled under a load, which was chosen to bring six trial glasses near their measured densities. So fast a quench leaves more disorder than a real glass has, and the composition may really crystallise or unmix. The cells were relaxed in r²SCAN+rVV10 at one k-point, without spin, first by VASP and then more tightly by our DFT code, which moved this cell's atoms by up to 0.05 Å. The density, the neighbours, the spectrum and HSE06's levels are our DFT code's, of the cells as it left them. The moduli, the formation energy and any dielectric constant are VASP's, of the cells as VASP had left them. A cell counts as relaxed if no force is over 0.15 eV/Å. A learned potential proposes how the ions follow a strain or a field, and directions in which it slides are pinned. That can leave one cell's modulus a fifth too high. The moduli are Voigt's averages, an upper bound. Neighbours are counted within 0.4 Å of the sum of their covalent radii but not across four-membered rings, and their means are over the atoms. The mean bond length averages each kind of bond's median. The formation energy is from the elements' crystals and molecules, whose runs had their own cutoff and k-meshes, with no correction. The electrons' responses are plain r²SCAN's. The spectrum is our DFT code's, of independent electrons on a 2×2×2 mesh, with the empty bands raised by HSE06's shift. Tauc's line is fitted where α is 100,000 to 400,000 per cm. The index is at 1550 nm, from that spectrum alone. The index leaves out the defects' absorption, below the Tauc gap or under 0.25 eV in r²SCAN. A nearly gapless cell's index can be a fifth from the others'. In plain r²SCAN this cell's gap is 0.26 eV at Γ, but 0.08 eV on the spectrum's mesh, so a gap at Γ overstates its band gap.", "check_against_measurements": {"summary": "Against measurements on chalcogenide films and glasses, this method's mean error, and its root-mean-square error in a change, were: density 3% low and 4% (32 cases, and 1 with no value); Young's modulus 14% low and 20% (32 cases); index 7% high and 11% (18 cases); dielectric constant κ 4% high and 24% (8 cases, and 2 with no value); Tauc gap 22% low and 29% (27 cases). Over amorphous materials of all sorts, they were 1% high and 2% for 50 bond lengths, and 1% high and 13% for 53 coordination numbers. Between like materials the Tauc gap did no better than predicting no change. There were too few cases to judge dielectric constant κ. No formation energy or thermal conductivity was compared. The check didn't have our DFT code's relaxation, spectra and levels, so the errors with those are untested.", "properties": {"density": {"bar": "met", "least_change_taken_as_resolved": "10%"}, "Young's modulus": {"bar": "missed, with an error in a change of 20%, against a bar of 13% and 44% for predicting no change", "least_change_taken_as_resolved": "22%"}, "refractive index": {"bar": "missed, with an error in a change of 11%, against a bar of 3.5% and 22% for predicting no change", "least_change_taken_as_resolved": "13%"}, "mean bond length": {"bar": "missed, with an error in a change of 2.7% among films, against a bar of 2% and 22% for predicting no change", "least_change_taken_as_resolved": "4%"}, "mean coordination number": {"bar": "missed, with an error in a change of 13% (15% among films), against a bar of 10% and 69% for predicting no change", "least_change_taken_as_resolved": "17%"}}, "failed": {"Tauc gap, between like materials": "an error in a change of 29%, against a bar of 9% and 24% for predicting no change"}}, "atoms_in_the_cell": {"As": 13, "Ge": 11, "Sb": 5, "Te": 71}, "density_g_per_cm3": 5.52, "youngs_modulus_gpa": null, "mean_coordination": 2.52, "mean_bond_length_angstrom": 2.703, "formation_energy_ev_per_atom": 0.081, "refractive_index": 4.485, "tauc_gap_ev": 0.691, "bulk_modulus_gpa": null, "shear_modulus_gpa": null, "hse06_gap_between_levels_at_gamma_ev": 0.412, "failures": ["It gave no response to a field. As VASP had left it, its gap in r²SCAN is under 0.25 eV, which is too narrow for a finite field."], "structure_from_the_learned_potential": {"cubic_cell_side_angstrom": 14.907, "positions_angstrom": {"As": [[12.852, 0.598, 12.948], [14.677, 5.627, 11.825], [4.357, 0.276, 6.603], [4.234, 13.562, 2.189], [13.348, 1.197, 8.729], [14.339, 13.121, 8.421], [1.252, 9.289, 10.724], [6.484, 12.166, 4.964], [7.995, 13.877, 11.59], [8.558, 13.109, 13.901], [0.495, 14.744, 6.18], [4.099, 11.808, 8.166], [5.759, 11.663, 2.683]], "Ge": [[10.846, 3.892, 14.905], [3.958, 10.073, 3.088], [8.432, 9.809, 1.05], [11.258, 1.521, 11.276], [6.635, 8.064, 9.767], [8.47, 8.959, 12.802], [1.054, 4.903, 4.286], [13.077, 6.136, 2.352], [5.443, 10.519, 6.485], [7.881, 6.038, 0.209], [6.203, 5.162, 7.68]], "Sb": [[12.368, 12.423, 10.125], [13.932, 5.39, 7.492], [8.217, 0.016, 5.584], [9.211, 6.355, 6.323], [0.664, 3.576, 0.108]], "Te": [[1.496, 1.047, 3.96], [6.822, 7.991, 2.189], [1.853, 14.8, 13.628], [5.779, 0.945, 4.468], [11.748, 1.436, 0.275], [9.605, 11.727, 2.375], [6.228, 13.99, 8.0], [10.82, 12.174, 13.04], [11.284, 11.081, 7.851], [8.443, 5.662, 8.98], [4.428, 3.883, 2.634], [13.35, 10.275, 1.045], [0.916, 6.028, 9.502], [7.558, 9.436, 7.524], [2.668, 3.219, 5.411], [5.65, 1.981, 13.243], [2.818, 1.722, 0.684], [0.032, 2.12, 12.503], [0.007, 7.941, 13.106], [5.279, 10.418, 10.755], [7.989, 11.84, 9.785], [8.966, 2.225, 7.28], [3.665, 12.659, 14.641], [3.454, 8.638, 11.979], [10.878, 7.157, 3.467], [1.299, 1.339, 8.244], [1.172, 10.976, 0.387], [11.318, 6.895, 11.188], [8.832, 1.783, 12.148], [6.762, 5.421, 5.178], [13.847, 14.343, 2.743], [5.464, 14.575, 11.573], [4.406, 8.636, 0.926], [13.564, 12.383, 4.592], [2.081, 5.052, 13.038], [9.481, 4.552, 2.108], [8.749, 10.772, 4.83], [5.611, 4.198, 11.477], [9.323, 4.461, 12.851], [5.692, 2.598, 8.154], [12.752, 5.656, 14.702], [12.522, 12.898, 0.341], [14.384, 10.544, 7.805], [1.325, 13.708, 10.125], [3.616, 3.057, 9.908], [9.742, 0.571, 3.201], [6.612, 7.202, 12.659], [9.618, 9.447, 10.509], [0.902, 6.84, 5.986], [11.644, 13.632, 6.259], [4.186, 8.628, 5.213], [1.719, 11.417, 3.077], [2.976, 12.923, 5.921], [10.815, 14.672, 9.345], [4.495, 6.782, 8.733], [5.46, 4.657, 0.148], [0.023, 7.895, 2.393], [2.228, 9.817, 8.236], [7.01, 10.912, 13.96], [12.239, 3.406, 9.742], [7.753, 1.799, 1.731], [6.193, 14.588, 0.669], [13.064, 1.359, 6.121], [2.21, 5.766, 2.117], [10.568, 3.896, 5.774], [0.594, 11.571, 11.972], [13.677, 3.884, 3.524], [12.763, 9.17, 11.819], [12.02, 7.519, 7.694], [10.168, 8.344, 14.662], [12.268, 8.832, 5.203]]}}, "structure_relaxed_by_dft": {"cubic_cell_side_angstrom": 15.098, "positions_angstrom": {"As": [[12.857, 0.656, 13.28], [14.785, 5.648, 12.047], [4.452, 0.324, 6.599], [4.5, 13.876, 2.297], [13.591, 1.21, 8.876], [14.656, 13.192, 8.516], [1.226, 9.28, 10.953], [6.834, 12.191, 5.055], [8.228, 14.14, 11.746], [8.824, 13.265, 14.009], [0.452, 14.914, 6.31], [4.297, 12.137, 8.193], [5.926, 11.874, 2.786]], "Ge": [[10.881, 4.105, 15.031], [4.042, 10.376, 3.2], [8.468, 9.867, 0.968], [11.396, 1.522, 11.441], [6.228, 8.404, 9.877], [8.588, 9.171, 12.809], [1.072, 5.017, 4.425], [13.277, 6.235, 2.4], [5.592, 10.668, 6.621], [7.516, 6.249, 0.058], [6.369, 5.171, 7.829]], "Sb": [[12.59, 12.536, 10.099], [14.2, 5.506, 7.694], [8.374, 0.055, 5.559], [9.401, 6.289, 6.306], [0.6, 3.532, 0.204]], "Te": [[1.6, 1.016, 4.056], [6.648, 8.111, 1.972], [1.873, 14.967, 13.916], [5.891, 0.866, 4.459], [11.621, 1.591, 0.307], [9.804, 11.436, 2.567], [6.268, 14.154, 8.028], [11.079, 12.27, 13.292], [11.413, 11.359, 7.777], [8.671, 5.656, 8.973], [4.437, 3.863, 2.708], [13.601, 10.468, 1.272], [0.891, 6.122, 9.781], [7.626, 9.469, 7.876], [2.523, 3.169, 5.536], [5.664, 1.95, 13.486], [2.776, 1.703, 0.788], [14.978, 2.115, 12.83], [15.05, 8.021, 13.282], [5.085, 10.491, 11.005], [8.018, 12.11, 10.046], [9.049, 2.253, 7.282], [3.744, 12.917, 14.895], [3.401, 8.606, 12.21], [11.096, 7.334, 3.424], [1.541, 1.064, 8.415], [1.318, 11.2, 0.484], [11.363, 7.283, 11.418], [8.959, 1.922, 12.182], [6.822, 5.503, 5.317], [13.76, 14.655, 2.866], [5.682, 14.767, 11.852], [4.132, 9.092, 0.889], [13.892, 12.598, 4.58], [1.966, 5.033, 13.295], [9.229, 4.953, 1.823], [8.634, 10.271, 4.742], [5.494, 4.138, 11.702], [9.823, 4.535, 12.692], [5.809, 2.6, 8.3], [12.934, 5.715, 14.947], [12.819, 13.004, 0.377], [14.86, 10.644, 7.773], [1.364, 13.755, 10.303], [3.636, 3.059, 9.975], [9.766, 0.721, 3.139], [6.987, 7.239, 12.192], [9.877, 9.787, 10.652], [1.052, 6.906, 6.224], [11.476, 13.309, 5.853], [4.269, 8.854, 5.273], [1.859, 11.801, 3.166], [3.094, 13.082, 6.035], [11.166, 14.89, 9.422], [4.497, 6.753, 8.825], [5.231, 4.764, 0.164], [0.085, 7.938, 2.383], [2.336, 9.993, 8.524], [7.147, 11.113, 14.07], [12.403, 3.375, 9.864], [7.775, 1.901, 1.661], [6.424, 14.747, 0.671], [13.453, 1.485, 6.3], [2.276, 5.805, 2.243], [10.73, 3.808, 5.774], [0.615, 11.568, 12.19], [13.799, 4.106, 3.827], [13.014, 9.469, 12.052], [12.174, 7.565, 7.722], [10.164, 8.415, 14.711], [12.637, 8.755, 5.242]]}}, "structure_as_vasp_had_left_it": {"cubic_cell_side_angstrom": 15.096, "positions_angstrom": {"As": [[12.874, 0.65, 13.283], [14.781, 5.64, 12.061], [4.454, 0.34, 6.606], [4.485, 13.874, 2.277], [13.587, 1.219, 8.881], [14.667, 13.203, 8.51], [1.246, 9.253, 10.944], [6.822, 12.202, 5.038], [8.214, 14.131, 11.713], [8.815, 13.264, 13.976], [0.451, 14.902, 6.306], [4.275, 12.124, 8.186], [5.917, 11.872, 2.766]], "Ge": [[10.901, 4.1, 15.046], [4.031, 10.373, 3.188], [8.468, 9.876, 0.961], [11.399, 1.523, 11.453], [6.25, 8.37, 9.864], [8.586, 9.157, 12.801], [1.066, 5.018, 4.441], [13.271, 6.249, 2.428], [5.583, 10.67, 6.605], [7.522, 6.249, 0.062], [6.351, 5.158, 7.802]], "Sb": [[12.598, 12.55, 10.112], [14.178, 5.504, 7.708], [8.374, 0.054, 5.572], [9.397, 6.297, 6.319], [0.593, 3.539, 0.221]], "Te": [[1.579, 1.021, 4.012], [6.648, 8.116, 1.977], [1.877, 14.971, 13.908], [5.895, 0.883, 4.464], [11.645, 1.582, 0.325], [9.805, 11.457, 2.556], [6.272, 14.151, 8.029], [11.076, 12.281, 13.262], [11.424, 11.361, 7.787], [8.636, 5.651, 8.982], [4.418, 3.859, 2.711], [13.599, 10.47, 1.258], [0.895, 6.094, 9.79], [7.632, 9.473, 7.852], [2.522, 3.153, 5.528], [5.675, 1.939, 13.49], [2.784, 1.7, 0.801], [14.988, 2.126, 12.833], [15.07, 8.027, 13.276], [5.113, 10.486, 10.974], [8.018, 12.087, 10.008], [9.039, 2.255, 7.31], [3.749, 12.913, 14.877], [3.436, 8.578, 12.181], [11.074, 7.336, 3.444], [1.543, 1.076, 8.421], [1.298, 11.2, 0.462], [11.388, 7.269, 11.428], [8.959, 1.906, 12.205], [6.833, 5.486, 5.29], [13.748, 14.651, 2.867], [5.665, 14.765, 11.831], [4.13, 9.081, 0.878], [13.918, 12.609, 4.612], [1.973, 5.04, 13.313], [9.246, 4.953, 1.84], [8.629, 10.282, 4.733], [5.496, 4.134, 11.7], [9.83, 4.527, 12.71], [5.799, 2.585, 8.304], [12.954, 5.721, 14.965], [12.795, 13.018, 0.387], [14.853, 10.651, 7.767], [1.382, 13.773, 10.295], [3.619, 3.058, 9.977], [9.775, 0.733, 3.147], [6.96, 7.222, 12.234], [9.879, 9.74, 10.631], [1.046, 6.908, 6.244], [11.475, 13.313, 5.853], [4.263, 8.843, 5.261], [1.854, 11.816, 3.15], [3.084, 13.088, 6.022], [11.161, 14.898, 9.422], [4.488, 6.758, 8.781], [5.232, 4.757, 0.164], [0.076, 7.961, 2.428], [2.341, 9.978, 8.496], [7.136, 11.102, 14.05], [12.397, 3.386, 9.873], [7.778, 1.907, 1.664], [6.437, 14.741, 0.668], [13.448, 1.482, 6.3], [2.259, 5.823, 2.253], [10.736, 3.809, 5.805], [0.634, 11.549, 12.178], [13.785, 4.11, 3.848], [13.034, 9.482, 12.042], [12.156, 7.576, 7.753], [10.168, 8.412, 14.71], [12.611, 8.771, 5.266]]}}, "notes_on_the_results": {"why_null": "Values of youngs_modulus_gpa, bulk_modulus_gpa and shear_modulus_gpa that aren't known to be sound are left out."}, "run_times": ["melt and quench on a learned NEP in LAMMPS, and an anneal on PET-MAD-S 1.6, 6 runs (100 atoms): 784 to 818 s each on 4 vCPUs (AMD EPYC).", "r²SCAN+rVV10 relaxation in our DFT code, 5 runs (100 atoms): 85 to 281 s each on 8 vCPUs (AMD EPYC, Intel Xeon).", "r²SCAN optical spectrum and HSE06 levels in our DFT code, 5 runs (100 atoms): 137 to 234 s each on 16 vCPUs (AMD EPYC, Intel Xeon)."]}